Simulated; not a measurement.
{"formula": "ZnSb", "space_group": "Pbca", "property": "sound speeds, the Debye temperature, and rough estimates of the thermal conductivity", "method": {"name": "Christoffel's equation for sound, starting from the crystal as relaxed in PBE", "program": "dft", "run_in": "PBE", "by_quantity": ["Debye temperature, longitudinal speed of sound, transverse speed of sound: PBE, from the elastic constants"], "in_general": "The elastic constants, from strained cells in the ground state's own method, give the speeds and the Debye temperature. Cahill's model gives the conductivity of a glass, and Slack's formula a rough one for the crystal, with no scattering calculated and the anharmonicity guessed from Poisson's ratio. In our test on 51 measured crystals, with r²SCAN's elastic constants, Slack's was typically off by a factor of 2.6, either way. The ground state's own program gives the stresses. Our own scripts fit the elastic constants to them, and apply the published formulas."}, "values": {"longitudinal_sound_speed_of_a_polycrystal_in_km/s": 3.72, "shear_sound_speed_of_a_polycrystal_in_km/s": 2.14, "Debye_mean_of_the_sound_speeds_in_km/s": 2.37, "highest_sound_speed_in_any_direction_in_km/s": 3.91, "lowest_sound_speed_in_any_direction_in_km/s": 1.76, "acoustic_impedance_of_a_polycrystal_in_MRayl": 22.9, "Debye_temperature_from_the_elastic_constants_in_K": 241, "least_lattice_thermal_conductivity_at_300_K_by_Cahill's_model_in_W/(m_K)": 0.5, "lattice_thermal_conductivity_at_300_K_by_Slack's_formula_in_W/(m_K)": 2.9}, "structure": {"cell": {"a": 6.284, "b": 7.815, "c": 8.214}, "sites": [["Zn", "8c", 0.0405, 0.1065, 0.1273], ["Sb", "8c", 0.1417, 0.583, 0.8908]], "relaxed_in": "PBE", "starting_structure": "a measured one from the Crystallography Open Database"}, "notes_on_the_results": {"notes": ["Sound, from the elastic constants by the DFT code's PBE: in a polycrystal 3.72 km/s lengthwise and 2.14 in shear, from a bulk modulus of 47.4 GPa, a shear modulus of 28.4 GPa and a density of 6.16 g/cm³. Its acoustic impedance is 22.9 MRayl.", "The three waves' speeds in km/s are 3.63, 2.49 and 2.21 along a; 3.88, 2.21 and 1.76 along b; 3.71, 2.49 and 1.76 along c. Over all directions they range from 1.76 to 3.91.", "Debye temperature: 241 K, from a mean speed of 2.37 km/s, which is over the single crystal's directions and weights the slowest waves most.", "Cahill's model gives 0.50 W/(m K) at 300 K for the conductivity that its lattice would have as a glass, which is roughly the least that it could have.", "Slack's formula gives 2.9 W/(m K) at 300 K, for 16 atoms in the primitive cell and a Grüneisen parameter of 1.50, which is only guessed from Poisson's ratio, 0.25. No scattering of phonons was calculated."]}, "run_times": {"this_calculation": ["PBE relaxation in a fixed cell for the elastic constants, 6 runs (16 atoms, 891 k-points): from 1.9 min (5 steps) to 5.7 min (6 steps) on 16 vCPUs, summing to 20 min."]}}